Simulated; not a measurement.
{"fragment": "RhCl", "formula": "RhCl", "covered_by": "Al(CH3)*, 7 in the cell, or 6.9 a nm²", "face": "RhAl(110)", "about": "Part of a network of reactions for the thermal atomic layer deposition of RhAl on itself. The slab was cut from the crystal at rev-vdW-DF2's lattice (a = 2.990 Å), and is 6.4 Å thick, with its lowest 50% of atoms held and Al and Rh outermost. In rev-vdW-DF2 it had the lowest surface energy of 8 endings of 5 low-index faces that aren't polar, each in its smallest cell, at chemical potentials midway between those of the film's equilibria with its two neighbouring solids. In rev-vdW-DF2's tests of this slab with Cl, CO and an adatom, a finer k-mesh than the energies' moved an energy of adsorption by up to 0.04 eV (2.3%), a wider cell (where the site was the same) by 0.009 eV (0.5%), and more held layers by 0.06 eV (3.7%), where the percentages are of those energies' mean size.", "method": "Plane-wave PAW DFT in our DFT code. rev-vdW-DF2 made the structures and vibrations, from starts that learned potentials proposed, and r²SCAN+rVV10, optB88-vdW and RPBE are single points on those structures. optB88-vdW is close kin to rev-vdW-DF2, so their agreement shows little. RPBE has no dispersion, so it binds large fragments too weakly, to the slab and to each other. A star marks what is adsorbed. Energies are electronic, with no zero-point energy unless they say so. PET-MAD ran with D3 dispersion. The slab is Al32Rh32, with its lowest 32 atoms held, in a cell of 1.01 nm² by 25 Å, with a dipole correction. Its k-mesh is 2×2 shifted for structures and 3×3 for energies, which are extrapolated from a Gaussian smearing of 0.2 eV. Each energy had a search for lower electronic states. rev-vdW-DF2's also tested for a magnet, and the other methods have spin only where it found one. In a bond or a structure the slab's atoms are marked (s) and the layer's (l), and z is from the slab's highest atom under the layer alone. Atoms count as bonded within 1.22 times the sum of their covalent radii plus 0.1 Å, and hollows of different stacking aren't told apart. Wavenumbers are with the slab held still, so by the reduced mass the stretch of a bond to one of its atoms is too low, by up to about half where that atom is much the lighter. The layer is held still too, so the stretch of a heavy atom's bond to one of its light atoms can be several times too low. The layer's copies are spectators, and whatever the equation names is added to them. Every structure has that same count, which stay whole on the slab but are arranged anew, and its energy is taken against the layer alone, as its own search arranged it, which needn't be the lowest way. What is added can squeeze the spectators into the rest of a small cell, which can cost more than on a wide face at this coverage. Only a metal atom that is added, bare or in a complex, may bond to spectators, and not if one of its ligands is their like. Any other bond to one counts as another species, and so as another step. Whether such a layer would form, or last at a process's temperature, isn't tested here.", "the_layer_alone_in_rev-vdW-DF2": {"copies_by_their_bonds": {"Al to 2 Al and 2 Rh": 7}, "contacts_of_bonding_length_between_copies": {"Al–Al": 4}}, "known_errors": ["Against 9 binding energies of H, O and small molecules on Ru, Rh and Ir, derived from measurements, the mean absolute error was 0.33 eV (29% of the mean size) in rev-vdW-DF2, 0.49 (43%) in r²SCAN+rVV10, 0.33 (29%) in optB88-vdW and 0.29 (25%) in RPBE. In rev-vdW-DF2, all of them were too strong. RPBE's error is mostly that of NH₃ and two alkanes, which it binds too weakly or not at all. In rev-vdW-DF2, 7 differences between them of over 0.2 eV (0.61 on average) were 25% off, and 100% had the right sign. So rev-vdW-DF2 missed our pass mark (0.2 eV and 25%, with differences under 50% off and 85% right in sign). Trends between faces are barely tested. No measured case had a halogen, a precursor or a large ligand, or was on Mo or a compound.", "In all 26 whole reactions that were checked against tabulated enthalpies (of metal halides, carbonyls and RuO₄), all four methods put the way from the gaseous precursor to the film too far uphill, by a mean 1.6 to 1.9 eV a molecule (47% to 57% of the mean size). Their spread doesn't show this error, and how it's shared among the steps is unknown.", "That check is of clean faces. Among spectators only two values were checked, water's binding among O on Ru and CO's barrier to burning among O on Rh (with 0.44 of a layer, against the measured 0.5), and the mean absolute error was 0.18 eV (20% of the mean size) in rev-vdW-DF2, 0.33 (37%) in r²SCAN+rVV10, 0.18 (21%) in optB88-vdW and 0.27 (30%) in RPBE. These are too few for a pass.", "A lower arrangement may exist. A fragment that is no step's reactant has seldom had such a start.", "Of 161 random states and tops on covered faces, a search twice as long from another seed found one lower by over 0.1 eV for 29 (18%), by 1.12 eV at most, and only a higher one for 25. It found one for 1 of the 2 that had none.", "In 14 random cases with no spin in the narrower cells, VASP's r²SCAN+rVV10 gave the saddles' heights over their two ends within 0.008 eV of this program's on average (1.0% of their mean size), and 0.04 eV at worst."], "search": "The learned potential PET-MAD relaxed 72 starts, and then 32 changes to the lowest. Some were set aside, as it bonded to a spectator (45 starts); a spectator rose out of contact with the slab (2 starts); a spectator broke up (1 start). Another learned potential relaxed the lowest again. DFT relaxed 4 of the proposed structures.", "reaction": "Rh(solid) + HCl(g) → RhCl* + 0.5 H2(g)", "its_energy_eV": {"covered": {"rev-vdW-DF2": -2.08, "r²SCAN+rVV10": -2.18, "optB88-vdW": -2.22, "RPBE": -1.43, "range": "0.79 eV, 40% of their mean size (0.14 eV without RPBE)", "signs": "agree"}, "clean": {"rev-vdW-DF2": -0.15, "r²SCAN+rVV10": -0.25, "optB88-vdW": -0.28, "RPBE": 0.03}}, "rise_from_the_clean_face_eV": {"rev-vdW-DF2": -1.93, "r²SCAN+rVV10": -1.94, "optB88-vdW": -1.93, "RPBE": -1.46, "range": "0.48 eV, 26% of their mean size (0.01 eV without RPBE)", "signs": "agree"}, "in_rev-vdW-DF2": {"bonded": "Rh to 2 Al and 2 Rh; Rh to a spectator's Al (×3)", "bonded_on_the_clean_face": "Rh to 2 Al and 2 Rh; Cl to 1 Rh", "bonds_to_the_slab_Å": {"Rh1–Al(s)": [2.39, 2.5], "Rh1–Rh(s)": [2.88, 2.93]}, "own_bonds_Å": {"Rh1–Cl2": 2.34}, "bader_charge_e": -2.39, "bader_charges_e": {"Rh1": -1.85, "Cl2": -0.54}, "work_function_eV": {"the_layer_alone": 3.89, "with_it": 4.71}, "wavenumbers_cm-1": "75 81 137 160 175 304", "to_the_nearest_spectators_Å": ["Rh1–Al(l) 2.46", "Rh1–Al(l) 2.51", "Rh1–Al(l) 2.54"], "structure_Å": "Rh1 0.00 0.00 1.77; Cl2 0.12 0.76 3.98; Al(s) 0.76 1.22 -0.14; Al(s) -0.98 -1.34 -0.10; Rh(s) 1.66 -1.37 -0.14; Rh(s) -1.87 1.11 -0.19; Al(l) 0.56 -2.38 1.98; Al(l) 2.49 -0.18 1.97; Al(l) -2.53 0.12 1.97"}, "notes_on_the_results": {"doubts": ["In rev-vdW-DF2 1 of 4 starts of RhCl* didn't stay as they were. The lowest of those bonded to a spectator, or changed or pushed off one, 1.30 eV above the given state."]}, "run_times": ["a search for a fragment's layers with the learned potential PET-MAD (124 atoms): 4,062 s on 16 vCPUs (AMD EPYC).", "anneals by molecular dynamics, and relaxations with a learned potential, and not DFT (99 atoms): 92 s on one shared H100.", "relaxations with a learned potential, and not DFT, 2 runs (99 to 101 atoms): 2 s each on one shared H100.", "rev-vdW-DF2 relaxation of a slab in our DFT code, 8 runs (99 to 101 atoms): 80 to 845 s each on 16 vCPUs (AMD EPYC, Intel Xeon).", "rev-vdW-DF2 single point on a slab in our DFT code, with a search for lower electronic states, 3 runs (99 to 101 atoms): 33 to 217 s each on 16 vCPUs (AMD EPYC, Intel Xeon).", "a search for a fragment's poses with the learned potential PET-MAD (66 atoms): 84 s on 16 vCPUs (AMD EPYC).", "a search for a fragment's poses among spectators with the learned potential PET-MAD (101 atoms): 529 s on 16 vCPUs (AMD EPYC).", "r²SCAN+rVV10 single point on a slab in our DFT code, with a search for lower electronic states, 2 runs (99 to 101 atoms): 147 to 238 s each on 16 vCPUs (Intel Xeon).", "optB88-vdW single point on a slab in our DFT code, with a search for lower electronic states, 2 runs (99 to 101 atoms): 44 to 53 s each on 16 vCPUs (AMD EPYC, Intel Xeon).", "RPBE single point on a slab in our DFT code, with a search for lower electronic states, 2 runs (99 to 101 atoms): 39 to 66 s each on 16 vCPUs (AMD EPYC, Intel Xeon).", "rev-vdW-DF2 force constants of an adsorbate by finite differences in our DFT code (101 atoms): 110 s on 16 vCPUs (AMD EPYC)."]}